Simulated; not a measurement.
{"film": "Ru", "face": "Ru(0001)", "precursor": "Ru(MeCp)2", "co_reactants": ["(CH3)2NNH2"], "abbreviations": {"MeCpH": "1-methylcyclopentadiene, C6H8", "MeCp": "methylcyclopentadienyl, C6H7"}, "about": "A calculated cycle of thermal atomic layer deposition (ALD), in growth on one face of the film itself, so it says nothing of nucleation on another material. Its values are calculated, and use a measurement only where they say so. The precursor and the process may never have been tried, and volatility wasn't calculated. * marks an adsorbed species, (g) a gas and (s) a solid. Formulas show which atoms are joined, and no multiple bonds.", "caveat": "In rev-vdW-DF2's tests of this slab with Cl, CO and an adatom, a finer k-mesh than the energies' moved an energy of adsorption by up to 0.01 eV (0.5%), a wider cell (where the site was the same) by 0.01 eV (0.6%), and more held layers by 0.07 eV (3.3%), where the percentages are of those energies' mean size.", "series": ["Thermal ALD on Ru(0001) with (CH3)2NNH2, in which the metal's precursor changes", "Thermal ALD on Ru(0001) from Ru(MeCp)2, in which the co-reactant changes", "Thermal ALD from Ru(MeCp)2 and (CH3)2NNH2, in which the film or its face changes"], "conditions": "Ru(MeCp)2 at 10 Pa for 2 s, then (CH3)2NNH2 at 100 Pa for 10 s, each followed by 5 s in vacuum.", "method": {"slab": "The slab was cut from the crystal at rev-vdW-DF2's lattice (a = 2.711, c = 4.276 Å), and is 6.4 Å thick, with its lowest 50% of atoms held.", "dft": "Plane-wave PAW DFT in our DFT code. Each adsorbed fragment and each step was calculated alone on a slab about 11 to 14 Å wide. Learned potentials proposed poses and paths, and rev-vdW-DF2 gave the structures and the adsorbates' harmonic vibrations. r²SCAN+rVV10, optB88-vdW and RPBE are single points on those. optB88-vdW is close kin to rev-vdW-DF2, so their agreement shows little. RPBE has no dispersion, and can leave a molecule unbound on those structures, which acts as a false barrier to its landing, so its kinetics means little for bulky precursors.", "network": "The steps were listed by rule: the loss of each ligand, the scissions of small fragments, chosen transfers of H and of ligands, and the ways to volatile products. A step outside that list may be faster. A metal complex or silane that any of our cycles doses is taken only in the pose in which it lands, even where a step makes it on the face. Some have a form that is lower by 0.2 to about 2 eV, so such a step can be far too slow. A larger ligand breaks down only by the one or two routes that a rough search with the learned potential PET-MAD found easiest, and takes H in one order. That choice matters: for one Ru precursor, adding other cycles' carbon fragments cut the growth 7 to 600 times, and the precursor's own deposition thousands of times.", "rates": "Harmonic transition-state theory, on the adsorbates' own modes less a saddle's lowest, with those under 50 cm⁻¹ raised to that, and ideal gases with their full entropy. There's no tunnelling, and equivalent paths count once. Diffusion and a molecule's landing in its adsorbed state are assumed to have no barrier. An atom joins or leaves a solid, with no barrier, as a bare adatom. On a flat face a lone one usually lies well above the solid, so the last ligand may leave more easily at a real step or island. A metal atom can also do so with one of the face's O, as at a kink, and in a further run with one halogen. Either can give etching, which may or may not be real. Where DFT's layers of a compound film's own elements, or of Al or Zn, gather into islands, atoms also pass straight between those and the solids, which can speed etching as well as growth, though a step's values are a lone adatom's. Other atoms first have to leave theirs.", "simulation": "Our own mean-field rate equations, with 15 sites a nm² and nothing fitted to measurements, ran from the clean face for up to 100 cycles. Residues can go on building up for thousands, so even a growth that isn't marked as still changing may later fall, or stop. By-products never return, one with a metal, Si or B but no C or H leaves no faster than its vapour pressure in that functional allows (where it isn't also a reactant, and the calculated solids and 100 Pa of O2 can make it up; RPBE's is often many powers of ten above the others', and can give false etching), and the face keeps its structure. In a cycle, residues stay on top and block the face, and a solid that their chemical potentials favour is only noted. The precursor was also run by itself, on the steps that all its cycles on this face share, and once more with its metal's carbides, nitrides, oxides and phosphides free to grow and one atomic layer of the film within reach. Any carbon of its own can also become graphite, with no barrier, in a third such run, and in no other. In those three its own O, and its N except on a nitride, are crowded as its other fragments are. No other solid has a surface of its own, so the model can miss the growth of an oxide that ends a real window. The cycles ended sooner only where they repeated exactly, or were very slow to integrate. Any others are marked as still changing if their deposit varied by over 5% plus 0.005 atoms a nm² in the last 30, unless they swing. A swing's mean can depend on the time steps. Bare foreign adatoms that are under 1e-20 a site name no solid, unless the face also holds islands of them, or bare carbon chains.", "crowding": "A fragment's binding weakens as in DFT's layers of it, or of one with the same two or more atoms other than H, and steeply beyond the densest, which a small cell can make too sharp for a large ligand. Any other, and NH3, is raised by the layer's spreading pressure times its van der Waals footprint, and if it's volatile by at most its binding. Any attraction in DFT's layers is left out, unless single atoms gather into islands. A gas with a calculated vapour pressure counts as volatile above 1e-4 Pa, a sharp switch that can itself start or stop the growth. Only this cycle's own layers lend their curves, so another cycle on this face may crowd the same fragment differently. A molecule that may lie on top of the layer takes almost no room, so one that evaporates slowly can pile up past a layer. A metal complex's saddle is raised as its reactants are, and any other by the mean of its two sides. There are no hydrogen bonds between unlike species, so NH3 and H2O are hindered too much. In 5678 of our rev-vdW-DF2 calculations of a fragment or a saddle in a layer of another, made after this rule was chosen, the mean rise was 0.52 eV, and 0.80 eV by this rule, whose mean error was 0.50 eV (77% of the rises' mean size). 40% of those layers were of O, CO, Cl or F, and 75% on pure metals. A full layer can jam, since a step's products need their whole size in it, which can give a false lack of growth. Growth can be very sensitive to those sizes: making one residue 7% smaller cut one cycle's a hundredfold, and giving fragments that differ only in H their own sizes, in place of one, moved some onsets by over 200 K, in several functionals alike. The model also assumes that H crowds only H, that bare metal atoms crowd only each other, that a co-reactant's own O, N, halogen, Si, B, Al or Zn species crowd only each other (but for O beside a halide or oxide precursor), and that all the rest crowd each other. In DFT's layers those groups do crowd each other. The assumption stands in for a real layer's defects and for reactions on top of it, so the groups' amounts can add up to more than a real face holds. One further run has a single group. Where a layer was calculated in two cells, and its lone fragment binds more strongly in the wider one than in the narrower, that gain is left out, as is any smaller repulsion."}, "checks_against_measurements": ["This model missed our pass mark against published processes (70% of each outcome right, and temperatures within 50 K, better than guessing their median and 75% in order). So did an earlier version, whose cases guided its changes. It ran at its own doses, on flat faces, and is fitted to no case, but wasn't built blind to any. Growth counted, self-limited or not, at any temperature that the paper tried, unless one foreign solid stayed favoured. The figures are rev-vdW-DF2's. Its new cases are too few for a pass. Of 6 processes that grew the metal, it grew it in 3, but all of those are just old cases with one more dose. In 6 that grew an oxide or a nitride, it grew no metal, but nothing else either. For 7 precursors, its temperatures of decomposition were a mean 219 K from the published ones (42% of the absolute temperature; +162 K with its sign), or 120 K (23%; +40 K) if their carbon can become graphite, against 85 K for guessing their median. Many of the published ones are only upper bounds, and one is disputed. On the old cases, which are no test of the changes, it grew the metal in 19 of the 24 that did (RPBE in 4, and rev-vdW-DF2 in 2 if every adsorbate crowds every other), and wrongly in 3 of the 11 that didn't. It was off by 78 K (16%; +58 K) in 18 lowest reported temperatures of growth, against 47 K for guessing, and by 267 K (50%; +255 K) in 8 of decomposition, or 126 K (24%; +37 K) with graphite, against 86 K. Temperatures outside 50 to 650 °C count as those ends, and without graphite 9 of the 15 precursors didn't decompose below 650 °C. Most of the processes that grew the metal burn the ligands of Ru, Rh or Ir, and none confirms the model's growth from a chloride, or of a silicide or an aluminide.", "Against the tabulated enthalpies of 26 whole reactions of 12 precursors (halides, carbonyls and RuO₄), for each molecule of precursor, the mean absolute error was 1.57 eV (47% of the mean size) in rev-vdW-DF2, 1.59 (47%) in r²SCAN+rVV10, 1.94 (57%) in optB88-vdW and 1.76 (52%) in RPBE. Every one was too far uphill in every method, so the methods' spread doesn't show this error. VASP repeated three of them in all but RPBE, and was a further 0.05 to 0.36 eV uphill (2% to 13% of the error). In rev-vdW-DF2, 93 differences between them of over 0.3 eV (5.1 on average) were 15% off, and 95% had the right sign. So rev-vdW-DF2 missed our pass mark (0.5 eV and 15%). For 3 that burn two precursors' ligands, the mean absolute error was 5.53 eV (8.9% of the mean size) in rev-vdW-DF2, 4.46 (7.1%) in r²SCAN+rVV10, 5.67 (9.1%) in optB88-vdW and 4.88 (7.8%) in RPBE. So rev-vdW-DF2 missed our pass mark (the same).", "Against 15 barriers of small molecules on Ru, Rh, Ir and NiAl, derived from measurements (three are those of functionals that match molecular beams, one of them RPBE), the mean absolute error was 0.41 eV (46% of the mean size) in rev-vdW-DF2, 0.50 (55%) in r²SCAN+rVV10, 0.35 (39%) in optB88-vdW and 0.16 (18%) in RPBE. On average rev-vdW-DF2 put the 7 from the gas 0.56 eV (77%) too low, the 5 splittings on the surface 0.29 eV (31%) too low and the 3 recombinations 0.28 eV (22%) too high. In rev-vdW-DF2, 29 differences between them of over 0.2 eV (0.87 on average) were 58% off, and 86% had the right sign. So rev-vdW-DF2 missed our pass mark (0.2 eV and 25%, with differences under 50% off and 85% right in sign). RPBE met it. Trends between faces are barely tested. No measured case had a halogen, a precursor or a large ligand, or was on Mo or a silicide.", "Against 9 binding energies of H, O and small molecules on Ru, Rh and Ir, derived from measurements, the mean absolute error was 0.33 eV (29% of the mean size) in rev-vdW-DF2, 0.49 (43%) in r²SCAN+rVV10, 0.33 (29%) in optB88-vdW and 0.29 (25%) in RPBE. In rev-vdW-DF2, all of them were too strong. RPBE's error is mostly that of NH₃ and two alkanes, which it binds too weakly or not at all. In rev-vdW-DF2, 7 differences between them of over 0.2 eV (0.61 on average) were 25% off, and 100% had the right sign. So rev-vdW-DF2 missed our pass mark (0.2 eV and 25%, with differences under 50% off and 85% right in sign). Trends between faces are barely tested. No measured case had a halogen, a precursor or a large ligand, or was on Mo or a compound."], "this_network": {"fragments": 83, "steps": {"with a saddle": 121, "with an estimated top": 2}, "layers": 12}, "how_steps_are_given": "Each functional's list is the reaction energy and the barrier (electronic, in eV), and log10 of the rate constant per second at 200, 300 and 400 °C. All are for the bare face, and count from reactants that lie apart, so crowding changes them. A rate is the constant times each reactant's coverage, and a landing's is for one site at its dose's pressure. The bonds and the prefactor are rev-vdW-DF2's, and the prefactor goes with the electronic barrier at 300 °C. The lists of fastest steps rank only scissions, chosen transfers and desorption, and not additions or most other reverse steps, which may be faster.", "cycle": {"simulation": "rev-vdW-DF2's at 450 °C", "outcome": "self-limited growth, with solid C favoured", "its last cycle's balance for each Ru atom, to two figures, without traces but with side reactions, which an endless supply of gas can make huge": "Ru(MeCp)2(g) + 590 (CH3)2NNH2(g) → Ru(s) + 15 CH3NCH2(g) + 1200 HCN(g) + 1700 H2(g) + 1.6 N2(g)", "route": "One closed route along that cycle's net flows, for one unit of Ru. Others run beside it, so its net reaction needn't be the balance.", "net": {"reaction": "Ru(MeCp)2(g) + 12 (CH3)2NNH2(g) → Ru(s) + 12 CH3NCH2(g) + 12 HCN(g) + 19 H2(g)", "electronic energy, and free energy at 200, 300 and 400 °C with each gas at 1 bar, in eV": {"rev-vdW-DF2": [22.23, -4.38, -8.76, -13.19], "r²SCAN+rVV10": [25.46, -1.16, -5.53, -9.97], "optB88-vdW": [20.34, -6.28, -10.65, -15.09], "RPBE": [16.97, -9.65, -14.02, -18.46]}, "agreement": "The functionals agree on the sign at 300 °C, where they differ by up to 8.49 eV, or 87% of its mean size.", "by_other_methods": {"about": "Enthalpy at 298 K, partly from measurement. The gases and the solid's free atoms are in each method, in Gaussians, with rev-vdW-DF2's vibrations. The atoms condense by their elements' measured enthalpies of sublimation (CRC Handbook, 2000), and a compound forms from its elements in rev-vdW-DF2. It has no spin–orbit coupling, whose lowering of a heavy atom would put deposition further downhill. No rate or simulation uses it. Against the tabulated enthalpies of 12 reductions of gaseous halides and oxides by H₂, the mean absolute error was 0.46 eV (20% of the mean size) in ωB97M-V, 0.55 (23%) in ωB97M(2) and 0.35 (15%) in CCSD(T). So ωB97M-V missed our pass mark (0.5 eV and 15%). On the 26 reactions by which the slabs' methods were checked, the mean absolute error was 0.72 eV (21% of the mean size) in ωB97M-V, 0.85 (25%) in ωB97M(2) and 0.32 (9.4%) in CCSD(T). On the 3 that burn ligands, the mean absolute error was 1.68 eV (2.7% of the mean size) in ωB97M-V, 1.68 (2.7%) in ωB97M(2) and 0.32 (2.1%) in CCSD(T) (on the 1 that gave a value). No scored case had Rh or Ir.", "enthalpy_at_25_°C_eV": {"CCSD(T)": 14.46, "ωB97M-V": 16.68, "ωB97M(2)": 16.23}}}, "doses": [{"dose": "Ru(MeCp)2", "sum": "Ru(MeCp)2(g) + 2 CCHC* → Ru(s) + 2 CCHCHCHC* + 2 CCHCHC* + 3 H2(g)", "steps": [{"step": "Ru(MeCp)2(g) → Ru(MeCp)2*", "rev-vdW-DF2": [-1.3, 0.0, 3.7, 3.7, 3.6], "r²SCAN+rVV10": [-1.64, 0.0, 3.7, 3.7, 3.6], "optB88-vdW": [-1.27, 0.0, 3.7, 3.7, 3.6], "RPBE": [0.49, 0.49, -5.9, -4.9, -4.1]}, {"step": "Ru(MeCp)2* → Ru(cyclo[C(CH2)CHCHCHCH])(MeCp)* + H*", "rev-vdW-DF2": [-1.96, 0.43, 9.8, 10.5, 10.9], "r²SCAN+rVV10": [-2.13, 0.41, 10.1, 10.7, 11.1], "optB88-vdW": [-1.8, 0.55, 8.6, 9.5, 10.1], "RPBE": [-0.96, 0.7, 7.0, 8.1, 8.9], "bonds_at_the_saddle": "C–H 1.44 Å", "log10_prefactor": 14.3}, {"step": "Ru(cyclo[C(CH2)CHCHCHCH])(MeCp)* → Ru(MeCp)* + cyclo[C(CH2)CHCHCHCH]*", "rev-vdW-DF2": [0.05, 12.6, 12.7, 12.8], "r²SCAN+rVV10": [-0.92, 0.05, 12.6, 12.7, 12.8], "optB88-vdW": [-0.96, 0.0, 13.0, 13.1, 13.1], "RPBE": [-1.08, 0.11, 12.0, 12.2, 12.4], "bonds_at_the_saddle": "Ru–C 2.47 Å", "log10_prefactor": 13.2}, {"step": "Ru(MeCp)* → Ru(cyclo[C(CH2)CHCHCHCH])* + H*", "rev-vdW-DF2": [-0.07, 0.76, 5.6, 6.7, 7.6], "r²SCAN+rVV10": [-0.21, 0.75, 5.7, 6.8, 7.6], "optB88-vdW": [0.14, 0.87, 4.4, 5.8, 6.7], "RPBE": [0.47, 1.12, 1.8, 3.6, 4.9], "bonds_at_the_saddle": "C–H 1.58 Å", "log10_prefactor": 13.4}, {"step": "Ru(cyclo[C(CH2)CHCHCHCH])* → Ru* + cyclo[C(CH2)CHCHCHCH]*", "note": "Its top is the highest of several saddles.", "rev-vdW-DF2": [-0.51, 0.46, 8.4, 9.2, 9.7], "r²SCAN+rVV10": [-0.44, 0.58, 7.1, 8.1, 8.8], "optB88-vdW": [-0.52, 0.46, 8.4, 9.2, 9.7], "RPBE": [-0.16, 0.91, 3.7, 5.3, 6.4], "bonds_at_the_saddle": "Ru–C 2.29 Å", "log10_prefactor": 13.3}, {"step": "cyclo[C(CH2)CHCHCHCH]* → cyclo[C(CH)CHCHCHCH]* + H*", "times": "2", "rev-vdW-DF2": [0.16, 0.71, 6.9, 7.9, 8.7], "r²SCAN+rVV10": [0.09, 0.68, 7.2, 8.3, 9.0], "optB88-vdW": [0.31, 0.84, 5.5, 6.8, 7.7], "RPBE": [0.31, 0.84, 5.5, 6.8, 7.7], "bonds_at_the_saddle": "C–H 1.62 Å", "log10_prefactor": 14.2}, {"step": "cyclo[C(CH)CHCHCHCH]* → cyclo[C(C)CHCHCHCH]* + H*", "times": "2", "rev-vdW-DF2": [-0.27, 0.37, 10.2, 10.8, 11.1], "r²SCAN+rVV10": [-0.32, 0.36, 10.3, 10.8, 11.2], "optB88-vdW": [-0.22, 0.42, 9.7, 10.3, 10.8], "RPBE": [-0.23, 0.4, 9.9, 10.5, 10.9], "bonds_at_the_saddle": "C–H 1.60 Å", "log10_prefactor": 14.0}, {"step": "cyclo[C(C)CHCHCHCH]* → cyclo[C(C)CCHCHCH]* + H*", "times": "2", "rev-vdW-DF2": [0.26, 0.84, 5.8, 7.1, 8.0], "r²SCAN+rVV10": [0.22, 0.84, 5.8, 7.1, 8.1], "optB88-vdW": [0.33, 0.91, 5.1, 6.5, 7.5], "RPBE": [0.34, 0.91, 5.0, 6.5, 7.5], "bonds_at_the_saddle": "C–H 1.65 Å", "log10_prefactor": 14.5}, {"step": "cyclo[C(C)CCHCHCH]* → CCHCHCHCC*", "times": "2", "rev-vdW-DF2": [-0.43, 0.79, 5.7, 7.2, 8.3], "r²SCAN+rVV10": [-0.51, 0.86, 5.1, 6.7, 7.8], "optB88-vdW": [-0.42, 0.69, 6.8, 8.1, 9.0], "RPBE": [-0.47, 0.46, 9.3, 10.2, 10.8], "bonds_at_the_saddle": "C–C 1.97 Å", "log10_prefactor": 14.2}, {"step": "CCHCHCHCC* → CCHCHCHC* + C*", "times": "2", "rev-vdW-DF2": [-0.71, 0.91, 3.8, 5.5, 6.6], "r²SCAN+rVV10": [-0.85, 1.0, 2.9, 4.7, 6.0], "optB88-vdW": [-0.72, 0.81, 4.9, 6.4, 7.4], "RPBE": [-0.7, 0.65, 6.6, 7.8, 8.6], "bonds_at_the_saddle": "C–C 2.04 Å", "log10_prefactor": 13.5}, {"step": "CCHC* + H* → CHCHC*", "times": "2", "rev-vdW-DF2": [-0.09, 0.56, 7.3, 8.3, 9.1], "r²SCAN+rVV10": [-0.06, 0.6, 6.9, 8.0, 8.8], "optB88-vdW": [-0.17, 0.56, 7.3, 8.4, 9.1], "RPBE": [-0.14, 0.56, 7.3, 8.4, 9.1], "bonds_at_the_saddle": "C–H 1.67 Å", "log10_prefactor": 13.3}, {"step": "CHCHC* + C* → CCHCHC*", "times": "2", "rev-vdW-DF2": [-0.28, 1.02, 2.0, 3.9, 5.3], "r²SCAN+rVV10": [-0.14, 1.16, 0.5, 2.7, 4.2], "optB88-vdW": [-0.3, 1.04, 1.8, 3.8, 5.1], "RPBE": [-0.34, 1.01, 2.1, 4.0, 5.4], "bonds_at_the_saddle": "C–C 2.00 Å", "log10_prefactor": 12.9}, {"step": "2 H* → H2*, with no saddle by assumption", "times": "3", "note": "Many starts of H2* fell apart as they relaxed on the learned potential PET-MAD, so the simulation lets it split and rejoin with no saddle, beside any path that has one. DFT didn't test that.", "reaction_energy_eV": {"rev-vdW-DF2": 0.71, "r²SCAN+rVV10": 0.77, "optB88-vdW": 0.67, "RPBE": 0.66}}, {"step": "H2* → H2(g)", "times": "3", "rev-vdW-DF2": [0.52, 0.52, 9.1, 9.9, 10.5], "r²SCAN+rVV10": [0.69, 0.69, 7.3, 8.5, 9.3], "optB88-vdW": [0.44, 0.44, 9.9, 10.6, 11.1], "RPBE": [0.28, 0.28, 11.6, 12.0, 12.3], "log10_prefactor": 14.5}, {"step": "Ru* → Ru(s)", "reaction_energy_eV": {"rev-vdW-DF2": -1.34, "r²SCAN+rVV10": -1.37, "optB88-vdW": -1.26, "RPBE": -1.24}}]}, {"dose": "(CH3)2NNH2", "sum": "12 (CH3)2NNH2(g) + 2 CCHCHCHC* + 2 CCHCHC* → 12 CH3NCH2(g) + 12 HCN(g) + 2 CCHC* + 16 H2(g)", "steps": [{"step": "(CH3)2NNH2(g) → (CH3)2NNH2*", "times": "12", "rev-vdW-DF2": [-1.81, 0.0, 5.0, 5.0, 4.9], "r²SCAN+rVV10": [-2.06, 0.0, 5.0, 5.0, 4.9], "optB88-vdW": [-1.81, 0.0, 5.0, 5.0, 4.9], "RPBE": [-0.49, 0.0, 4.5, 3.9, 3.4]}, {"step": "(CH3)2NNH2* → N(CH3)2* + NH2*", "times": "12", "rev-vdW-DF2": [-1.45, 0.34, 10.3, 10.8, 11.2], "r²SCAN+rVV10": [-1.55, 0.44, 9.3, 10.0, 10.4], "optB88-vdW": [-1.44, 0.3, 10.7, 11.2, 11.5], "RPBE": [-1.33, 0.34, 10.3, 10.8, 11.2], "bonds_at_the_saddle": "N–N 1.93 Å", "log10_prefactor": 13.8}, {"step": "CCHCHCHC* → CHCHCHC* + C*", "times": "2", "rev-vdW-DF2": [0.32, 1.68, -4.2, -1.2, 0.9], "r²SCAN+rVV10": [0.22, 1.73, -4.7, -1.6, 0.6], "optB88-vdW": [0.41, 1.66, -4.0, -1.0, 1.1], "RPBE": [0.42, 1.67, -4.1, -1.1, 1.0], "bonds_at_the_saddle": "C–C 2.26 Å", "log10_prefactor": 13.6}, {"step": "CHCHCHC* → CCHCHC* + H*", "times": "2", "rev-vdW-DF2": [-0.25, 0.32, 10.8, 11.3, 11.6], "r²SCAN+rVV10": [-0.27, 0.32, 10.8, 11.2, 11.5], "optB88-vdW": [-0.21, 0.35, 10.5, 11.0, 11.3], "RPBE": [-0.23, 0.33, 10.7, 11.2, 11.5], "bonds_at_the_saddle": "C–H 1.60 Å", "log10_prefactor": 14.0}, {"step": "CCHCHC* → CHCHC* + C*", "times": "4", "rev-vdW-DF2": [0.28, 1.3, -0.4, 1.9, 3.6], "r²SCAN+rVV10": [0.14, 1.3, -0.4, 2.0, 3.6], "optB88-vdW": [0.3, 1.33, -0.7, 1.7, 3.4], "RPBE": [0.34, 1.35, -1.0, 1.5, 3.2], "bonds_at_the_saddle": "C–C 2.00 Å", "log10_prefactor": 13.4}, {"step": "N(CH3)2* → CH3NCH2* + H*", "times": "12", "rev-vdW-DF2": [-0.37, 0.41, 9.7, 10.3, 10.7], "r²SCAN+rVV10": [-0.37, 0.44, 9.4, 10.0, 10.5], "optB88-vdW": [-0.3, 0.49, 8.9, 9.6, 10.1], "RPBE": [-0.29, 0.46, 9.1, 9.8, 10.3], "bonds_at_the_saddle": "C–H 1.50 Å", "log10_prefactor": 13.9}, {"step": "CH3NCH2* → CH3NCH2(g)", "times": "12", "rev-vdW-DF2": [1.98, 1.98, -2.6, 0.9, 3.4], "r²SCAN+rVV10": [2.19, 2.19, -4.9, -0.9, 1.8], "optB88-vdW": [1.92, 1.92, -2.0, 1.4, 3.8], "RPBE": [0.87, 0.87, 9.2, 10.7, 11.7], "log10_prefactor": 18.3}, {"step": "CHCHC* → CCHC* + H*", "times": "4", "rev-vdW-DF2": [0.09, 0.65, 7.6, 8.6, 9.3], "r²SCAN+rVV10": [0.06, 0.66, 7.5, 8.5, 9.2], "optB88-vdW": [0.17, 0.73, 6.7, 7.9, 8.7], "RPBE": [0.14, 0.7, 7.0, 8.1, 8.9], "bonds_at_the_saddle": "C–H 1.67 Å", "log10_prefactor": 14.3}, {"step": "CCHC* → CHC* + C*", "times": "2", "rev-vdW-DF2": [-0.33, 0.91, 4.3, 5.9, 7.1], "r²SCAN+rVV10": [-0.47, 0.86, 4.7, 6.3, 7.4], "optB88-vdW": [-0.3, 0.95, 3.9, 5.6, 6.8], "RPBE": [-0.27, 0.96, 3.7, 5.5, 6.7], "bonds_at_the_saddle": "C–C 1.90 Å", "log10_prefactor": 13.9}, {"step": "CHC* → CH* + C*", "times": "2", "rev-vdW-DF2": [-0.3, 1.04, 2.1, 3.9, 5.3], "r²SCAN+rVV10": [-0.41, 1.07, 1.8, 3.7, 5.1], "optB88-vdW": [-0.32, 1.03, 2.2, 4.0, 5.4], "RPBE": [-0.26, 1.05, 2.0, 3.9, 5.2], "bonds_at_the_saddle": "C–C 2.12 Å", "log10_prefactor": 13.1}, {"step": "NH2* → NH* + H*", "times": "12", "rev-vdW-DF2": [-0.68, 0.69, 7.2, 8.2, 9.0], "r²SCAN+rVV10": [-0.77, 0.69, 7.2, 8.2, 9.0], "optB88-vdW": [-0.62, 0.75, 6.6, 7.7, 8.5], "RPBE": [-0.55, 0.79, 6.1, 7.3, 8.2], "bonds_at_the_saddle": "N–H 1.36 Å", "log10_prefactor": 14.3}, {"step": "NH* → H* + N*", "times": "12", "rev-vdW-DF2": [-0.18, 1.07, 3.3, 5.1, 6.3], "r²SCAN+rVV10": [-0.25, 1.1, 3.0, 4.8, 6.1], "optB88-vdW": [-0.13, 1.12, 2.9, 4.7, 6.0], "RPBE": [-0.15, 1.09, 3.2, 5.0, 6.2], "bonds_at_the_saddle": "N–H 1.44 Å", "log10_prefactor": 14.5}, {"step": "CH* + N* → HCN*", "times": "2", "rev-vdW-DF2": [1.1, 1.74, -5.2, -1.9, 0.4], "r²SCAN+rVV10": [1.22, 1.9, -6.9, -3.3, -0.8], "optB88-vdW": [1.12, 1.76, -5.4, -2.1, 0.2], "RPBE": [1.07, 1.7, -4.8, -1.6, 0.6], "bonds_at_the_saddle": "C–N 1.88 Å", "log10_prefactor": 13.4}, {"step": "C* + N* → CN*", "times": "10", "rev-vdW-DF2": [0.95, 2.32, -10.8, -6.6, -3.6], "r²SCAN+rVV10": [1.06, 2.52, -13.0, -8.4, -5.1], "optB88-vdW": [0.9, 2.32, -10.9, -6.6, -3.6], "RPBE": [0.79, 2.24, -10.0, -5.8, -2.9], "bonds_at_the_saddle": "C–N 1.90 Å", "log10_prefactor": 13.8}, {"step": "CN* + H* → HCN*", "times": "10", "rev-vdW-DF2": [0.1, 0.85, 4.3, 5.9, 7.0], "r²SCAN+rVV10": [0.2, 0.9, 3.7, 5.4, 6.6], "optB88-vdW": [0.11, 0.86, 4.2, 5.8, 6.9], "RPBE": [0.16, 0.84, 4.4, 6.0, 7.1], "bonds_at_the_saddle": "C–H 1.47 Å", "log10_prefactor": 13.4}, {"step": "HCN* → HCN(g)", "times": "12", "rev-vdW-DF2": [2.05, 2.05, -4.6, -0.9, 1.7], "r²SCAN+rVV10": [2.3, 2.3, -7.3, -3.1, -0.2], "optB88-vdW": [1.86, 1.86, -2.7, 0.7, 3.1], "RPBE": [1.21, 1.21, 4.3, 6.4, 8.0], "log10_prefactor": 17.1}, {"step": "2 H* → H2*, with no saddle by assumption", "times": "16", "values": "as above"}, {"step": "H2* → H2(g)", "times": "16", "values": "as above"}]}]}, "competing_reactions": {"fastest_steps_of_each_reactant_and_ligand": {"Ru(MeCp)2*": [{"step": "Ru(MeCp)2* → Ru(cyclo[C(CH2)CHCHCHCH])(MeCp)* + H*", "values": "as above"}, {"step": "Ru(MeCp)2* → Ru(MeCp)2(g)", "rev-vdW-DF2": [1.3, 1.3, 3.5, 5.9, 7.5], "r²SCAN+rVV10": [1.64, 1.64, -0.1, 2.9, 5.0], "optB88-vdW": [1.27, 1.27, 3.9, 6.2, 7.8], "RPBE": [-0.49, 0.0, 13.0, 13.1, 13.1], "log10_prefactor": 17.3}, {"step": "Ru(MeCp)2* → Ru(MeCp)* + (MeCp)*", "rev-vdW-DF2": [-2.25, 1.23, 0.7, 2.9, 4.4], "r²SCAN+rVV10": [-2.38, 1.26, 0.3, 2.6, 4.1], "optB88-vdW": [-2.24, 1.27, 0.3, 2.5, 4.1], "RPBE": [-1.63, 1.43, -1.4, 1.1, 2.9], "bonds_at_the_saddle": "Ru–C 2.23 Å", "log10_prefactor": 13.7}], "(CH3)2NNH2*": [{"step": "(CH3)2NNH2* → N(CH3)2* + NH2*", "values": "as above"}, {"step": "(CH3)2NNH2* → CH3N(CH2)NH2* + H*", "rev-vdW-DF2": [-0.5, 0.55, 8.1, 8.9, 9.5], "r²SCAN+rVV10": [-0.57, 0.54, 8.2, 9.0, 9.5], "optB88-vdW": [-0.39, 0.66, 7.0, 7.9, 8.6], "RPBE": [-0.31, 0.7, 6.5, 7.6, 8.3], "bonds_at_the_saddle": "C–H 1.45 Å", "log10_prefactor": 13.7}, {"step": "(CH3)2NNH2* → (CH3)2NNH2(g)", "rev-vdW-DF2": [1.81, 1.81, -0.5, 2.6, 4.8], "r²SCAN+rVV10": [2.06, 2.06, -3.3, 0.4, 2.9], "optB88-vdW": [1.81, 1.81, -0.5, 2.6, 4.8], "RPBE": [0.49, 0.49, 13.0, 13.1, 13.1], "log10_prefactor": 18.5}], "(MeCp)*": [{"step": "(MeCp)* → cyclo[C(CH2)CHCHCHCH]* + H*", "rev-vdW-DF2": [-0.59, 0.21, 11.7, 11.9, 12.0], "r²SCAN+rVV10": [-0.67, 0.18, 12.0, 12.1, 12.3], "optB88-vdW": [-0.52, 0.29, 10.8, 11.1, 11.4], "RPBE": [-0.42, 0.35, 10.2, 10.7, 11.0], "bonds_at_the_saddle": "C–H 1.46 Å", "log10_prefactor": 13.7}]}, "the_precursor_alone": {"about": "One dose and purge of the precursor on the clean face at 400 °C, in rev-vdW-DF2's simulation.", "gases_given_off_less_taken_up_per_nm2": {"H2(g)": 5.3, "Ru(MeCp)2(g)": -1.5}, "left_on_each_nm2": {"CCHCHCHC*": 2.9, "CCHCHC*": 0.69, "CCHC*": 0.17}, "one_of_its_routes": "Ru(MeCp)2(g) → Ru(s) + 2 CCHCHCHC* + 1/2 CCHCHC* + 7/2 H2(g)", "steps": [{"step": "Ru(MeCp)2(g) → Ru(MeCp)2*", "values": "as above"}, {"step": "Ru(MeCp)2* → Ru(cyclo[C(CH2)CHCHCHCH])(MeCp)* + H*", "values": "as above"}, {"step": "Ru(cyclo[C(CH2)CHCHCHCH])(MeCp)* → Ru(MeCp)* + cyclo[C(CH2)CHCHCHCH]*", "values": "as above"}, {"step": "Ru(MeCp)* → Ru(cyclo[C(CH2)CHCHCHCH])* + H*", "values": "as above"}, {"step": "Ru(cyclo[C(CH2)CHCHCHCH])* → Ru* + cyclo[C(CH2)CHCHCHCH]*", "values": "as above"}, {"step": "cyclo[C(CH2)CHCHCHCH]* → cyclo[C(CH)CHCHCHCH]* + H*", "times": "2", "values": "as above"}, {"step": "cyclo[C(CH)CHCHCHCH]* → cyclo[C(C)CHCHCHCH]* + H*", "times": "2", "values": "as above"}, {"step": "cyclo[C(C)CHCHCHCH]* → cyclo[C(C)CCHCHCH]* + H*", "times": "2", "values": "as above"}, {"step": "cyclo[C(C)CCHCHCH]* → CCHCHCHCC*", "times": "2", "values": "as above"}, {"step": "CCHCHCHCC* → CCHCHCHC* + C*", "times": "2", "values": "as above"}, {"step": "C* + H* → CH*", "times": "1/2", "rev-vdW-DF2": [-0.05, 0.79, 4.9, 6.4, 7.5], "r²SCAN+rVV10": [0.04, 0.86, 4.2, 5.8, 7.0], "optB88-vdW": [-0.11, 0.79, 5.0, 6.4, 7.5], "RPBE": [-0.12, 0.78, 5.1, 6.6, 7.6], "bonds_at_the_saddle": "C–H 1.62 Å", "log10_prefactor": 13.4}, {"step": "CH* + C* → CHC*", "times": "1/2", "rev-vdW-DF2": [0.3, 1.35, -1.4, 1.1, 2.9], "r²SCAN+rVV10": [0.41, 1.48, -2.8, 0.0, 1.9], "optB88-vdW": [0.32, 1.36, -1.5, 1.1, 2.8], "RPBE": [0.26, 1.31, -0.9, 1.5, 3.2], "bonds_at_the_saddle": "C–C 2.12 Å", "log10_prefactor": 13.0}, {"step": "CHC* + C* → CCHC*", "times": "1/2", "rev-vdW-DF2": [0.33, 1.23, 0.0, 2.3, 3.9], "r²SCAN+rVV10": [0.47, 1.34, -1.1, 1.4, 3.1], "optB88-vdW": [0.3, 1.25, -0.1, 2.2, 3.8], "RPBE": [0.27, 1.23, 0.1, 2.3, 3.9], "bonds_at_the_saddle": "C–C 1.90 Å", "log10_prefactor": 13.1}, {"step": "CCHC* + H* → CHCHC*", "times": "1/2", "values": "as above"}, {"step": "CHCHC* + C* → CCHCHC*", "times": "1/2", "values": "as above"}, {"step": "2 H* → H2*, with no saddle by assumption", "times": "7/2", "values": "as above"}, {"step": "H2* → H2(g)", "times": "7/2", "values": "as above"}, {"step": "Ru* → Ru(s)", "values": "as above"}]}, "by_thermodynamics": {"about": "Each reactant's most favourable overall reaction by itself or with the film, whatever its rate, among the calculated solids and this network's gases, by rev-vdW-DF2's free energy at 300 °C.", "Ru(MeCp)2": {"reaction": "Ru(MeCp)2(g) → Ru(s) + 17/2 C(s) + 7/2 CH4(g)", "electronic energy, and free energy at 200, 300 and 400 °C with each gas at 1 bar, in eV": {"rev-vdW-DF2": [-4.5, -6.02, -6.3, -6.57], "r²SCAN+rVV10": [-4.58, -6.1, -6.38, -6.65], "optB88-vdW": [-4.69, -6.21, -6.49, -6.76], "RPBE": [-3.43, -4.95, -5.23, -5.5]}, "agreement": "The functionals agree on the sign at 300 °C, where they differ by up to 1.26 eV, or 21% of its mean size."}, "(CH3)2NNH2": {"reaction": "(CH3)2NNH2(g) → N2(g) + 2 CH4(g)", "electronic energy, and free energy at 200, 300 and 400 °C with each gas at 1 bar, in eV": {"rev-vdW-DF2": [-1.71, -3.26, -3.54, -3.81], "r²SCAN+rVV10": [-1.76, -3.32, -3.59, -3.87], "optB88-vdW": [-1.83, -3.38, -3.66, -3.94], "RPBE": [-2.3, -3.86, -4.13, -4.41]}, "agreement": "The functionals agree on the sign at 300 °C, where they differ by up to 0.59 eV, or 16% of its mean size."}}, "decomposition_in_the_gas": {"method": "Single points in Gaussian bases in our DFT code, on PBE0-D3(BJ) structures, for the single steps that a search with the learned potential OrbMol-v2 found likeliest. Saddles have transition-state theory's rates, and bonds that break without one a ceiling, from rejoining at every collision. The rates are for 10 Pa of the vapour in 100 Pa of N2, and are forward ones alone, so less is lost where the products rejoin. Surfaces, chains and routes of several steps aren't counted, and can be far faster. Against 5 measured rates of silanes' and aluminium alkyls' eliminations at high pressure, the rates were off by a mean factor of 18.1 in ωB97M-V, 19.8 in PBE0-D3(BJ) and 86.0 in r²SCAN-D4. As free-energy barriers, in ωB97M-V, 8 differences between them of over 0.2 eV (0.68 on average) were 29% off, and 100% had the right sign. So ωB97M-V missed our pass mark (tenfold, with differences under 50% off and 85% right in sign). No transition metal's rate was checked, nor the slowing at low pressure. These rates aren't in the simulation.", "Ru(MeCp)2": {"fastest_at_400_°C": "Ru(MeCp)2 → Ru(cyclo[C(CH2)CHCHCHCH])(MeCp) + H", "log10 of a ceiling on the calculated channels' forward rate per second at 200, 300 and 400 °C": {"ωB97M-V": [-26.0, -18.5, -13.2], "PBE0-D3(BJ)": [-24.1, -16.9, -11.9], "r²SCAN-D4": [-22.9, -16.0, -11.0], "ωB97M(2)": [-25.9, -18.4, -13.2], "CCSD(T)": [-25.8, -18.4, -13.1]}}, "(CH3)2NNH2": {"fastest_at_400_°C": "(CH3)2NNH2 → N(CH3)2 + NH2", "log10 of a ceiling on the calculated channels' forward rate per second at 200, 300 and 400 °C": {"ωB97M-V": [-9.6, -4.9, -1.7], "PBE0-D3(BJ)": [-8.5, -4.0, -1.1], "r²SCAN-D4": [-6.3, -2.5, 0.1], "ωB97M(2)": [-10.2, -5.3, -2.0], "CCSD(T)": [-9.4, -4.7, -1.6]}}}}, "simulated_growth": {"about": "Simulated every 25 °C. Growth is the metal's atoms a nm² in the last cycle, and counts from 0.15. It's unlimited, as in chemical vapour deposition, if it's over 30 or if a dose of the precursor by itself still deposits over a quarter as much after 200 to 1,900 s of it, on the shared steps, which lack any traps or routes that this cycle's add. That deposit may then still be changing, by tenfold or more. What one reactant deposits otherwise is named at about that share, and etching is a net loss of the metal. Such rates assume an endless supply of gas. Self-limited growth needn't be saturated, since the cycle may clear the residues that stop a reactant by itself. A window is where growth is self-limited, the metal's share of the deposit is within 9 at.% of the film's, the precursor doesn't go on depositing with its residues, and no foreign solid is named. One is named only if it's favoured at the end of every dose (in unlimited growth, of the precursor's), among the elements and the incomplete set of compounds, nearly all binary, that were calculated. The face also has to hold over one atom a nm² of each of its foreign elements, even if only in whole ligands, so a solid may be favoured within a window too. Of several, the one that gains most for each of its atoms is named, though another may be more stable. Where the cycles swing, and no solid passes that test in all of them, one that passes it in over half of them is named. All four functionals put every checked deposition from a halide, a carbonyl or RuO4 too far uphill, by about half of its enthalpy's mean size, so a lack of growth, or etching, may be false even where they agree.", "doubt": "The precursor's carbon has no sink in the model's main runs, so any that stays shuts the face, and limits the growth by assumption. A lack of deposition by the precursor alone, or a window's upper end, is therefore no sign that it's stable. In the other limit, if its carbon can also become graphite with no barrier, which may be too easy, the precursor alone first goes on depositing at 375 °C in rev-vdW-DF2. Only bare C atoms and chains become graphite, so any other fragments can jam the face, and delay that by over 100 K.", "rev-vdW-DF2": {"outcomes": {"50 to 425 °C": "no growth of Ru, with solid C favoured", "450 to 650 °C": "self-limited growth, with solid C favoured"}, "°C": [100, 150, 200, 250, 300, 350, 400], "Ru in a cycle": [0, 0, 0, 0, 0, 0, 0], "Ru from the precursor alone, with no sink for its carbon": [0, 0, 0, 0, 0, 0, 0], "Ru from the precursor alone, if its residues can form solids, and its carbon graphite, with no barrier": [0, 0, 0, 0, 0, 0, 1.8], "where_the_layer_swings_from_cycle_to_cycle_so_that_the_last_ones'_mean_is_given": "425 °C", "C left in broken ligands by its first dose": [16, 17, 18, 18, 18, 18, 18], "at_400_°C_where_the_cycles_give_no_growth": {"left_on_each_nm2": {"CCHCHCHC*": 2.7, "N*": 2.6, "CCHCHC*": 1.0, "CCHC*": 0.081}}}, "r²SCAN+rVV10": {"outcomes": {"50 to 500 °C": "no growth of Ru, with solid C favoured", "525 °C": "self-limited growth, with solid C favoured", "550 to 650 °C": "no growth of Ru, with solid C favoured"}, "°C": [100, 150, 200, 250, 300, 350, 400], "Ru in a cycle": [0, 0, 0, 0, 0, 0, 0], "Ru from the precursor alone, with no sink for its carbon": [0, 0, 0, 0, 0, 0, 0], "Ru from the precursor alone, if its residues can form solids, and its carbon graphite, with no barrier": [0, 0.013, 0, 0, 0, 0, 0], "where_the_layer_swings_from_cycle_to_cycle_so_that_the_last_ones'_mean_is_given": "500 °C", "C left in broken ligands by its first dose": [18, 18, 17, 18, 18, 18, 18], "at_400_°C_where_the_cycles_give_no_growth": {"left_on_each_nm2": {"CCHCHCHC*": 3.0, "CCHCHC*": 0.77, "N*": 0.72}}}, "optB88-vdW": {"outcomes": {"50 to 600 °C": "no growth of Ru, with solid C favoured", "625 to 650 °C": "self-limited growth, with solid C favoured"}, "°C": [100, 150, 200, 250, 300, 350, 400], "Ru in a cycle": [0, 0, 0, 0, 0, 0, 0.032], "Ru from the precursor alone, with no sink for its carbon": [0, 0, 0, 0, 0, 0, 0], "Ru from the precursor alone, if its residues can form solids, and its carbon graphite, with no barrier": [0, 0, 0, 0, 0, 0, 2.2], "C left in broken ligands by its first dose": [16, 16, 17, 18, 18, 18, 17], "at_400_°C_where_the_cycles_give_no_growth": {"left_on_each_nm2": {"N*": 4.6, "CCHC*": 1.7, "CCHCHC*": 1.6, "C*": 0.65}, "most_limiting_step": "Ru(MeCp)2* → Ru(cyclo[C(CH2)CHCHCHCH])(MeCp)* + H*, in the dose and purge of Ru(MeCp)2. Its barrier on the bare face is 0.55 eV. Made ten times faster both ways, it raises the growth a few cycles later from 0.032 to 0.24, the most of 40 tried that pile up no residue. Over the last 20 of 200 more cycles the mean growth is 0.19 with that haste, and 0.032 without."}}, "RPBE": {"outcomes": {"50 to 275 °C": "no growth of Ru, with solid C favoured", "300 to 650 °C": "no growth of Ru"}, "°C": [100, 150, 200, 250, 300, 350, 400], "Ru in a cycle": [0, 0, 0, 0, 0, 0, 0], "Ru from the precursor alone, with no sink for its carbon": [0, 0, 0, 0, 0, 0, 0], "Ru from the precursor alone, if its residues can form solids, and its carbon graphite, with no barrier": [0, 0, 0, 0, 0, 0, 0], "C left in broken ligands by its first dose": [0, 0, 0, 0, 0, 0, 0], "at_400_°C_where_the_cycles_give_no_growth": {"left_on_each_nm2": {"N*": 5.8, "CN*": 0.52}}}, "rev-vdW-DF2, if every adsorbate crowds every other": {"50 to 425 °C": "no growth of Ru, with solid C favoured", "450 to 650 °C": "self-limited growth"}}, "one_simulated_cycle": {"about": "Cycle 45 of rev-vdW-DF2's simulation at 450 °C, on each nm². Only the largest amounts are given.", "doses": [{"dose": "Ru(MeCp)2", "gases_given_off_less_taken_up": {"H2(g)": 0.27, "Ru(MeCp)2(g)": -0.2, "HCN(g)": 0.037}, "left_after_its_purge": {"N*": 3.9, "CCHCHC*": 3.0, "CCHC*": 0.92, "CCHCHCHC*": 0.55}}, {"dose": "(CH3)2NNH2", "gases_given_off_less_taken_up": {"H2(g)": 350, "HCN(g)": 240, "(CH3)2NNH2(g)": -120, "CH3NCH2(g)": 3.1, "N2(g)": 0.32}, "left_after_its_purge": {"N*": 3.9, "CCHCHC*": 1.9, "CCHC*": 1.7, "C*": 0.67, "CCHCHCHC*": 0.23, "C2*": 0.19}}]}, "simulated_window_up_to_400_°C": {"rev-vdW-DF2": "none", "r²SCAN+rVV10": "none", "optB88-vdW": "none", "RPBE": "none", "agreement": "No functional has one.", "rev-vdW-DF2, if every adsorbate crowds every other": "none"}}